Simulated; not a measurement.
{"formula": "Rb3Mn2Cl7", "space_group": "I4/mmm", "property": "electric field gradients and quadrupole couplings", "method": {"name": "r²SCAN+U+rVV10 (U = 1.7 eV on Mn)", "program": "dft", "known_error": "In our tests on 74 crystals, none a known magnet or with a U, 83 quadrupole couplings lay typically 10% from the measured ones, but small ones can be far off, and in four salts with nearly degenerate d orbitals Fe's Mössbauer splittings were mostly 1.6 to 3 times too large."}, "notes": ["The gradients are for atoms at rest. Vzz is the tensor's principal value of largest size. A coupling is the size of eQVzz/h, for the isotope's tabulated quadrupole moment Q (Stone, IAEA, INDC(NDS)-0833, 2021). A site's number counts its element's sites in the structure's order.", "The gradients are those of the magnetic state, whose order, uneven filling of the orbitals or slight distortion can give a site a gradient or an asymmetry that the structure's symmetry forbids. Where it makes a site's atoms differ, the largest is given. An NQR line leaves out the hyperfine field of that order, which would split it.", "The remaining notes are on the crystal's structure and ground state.", "In our tests on five chlorides and bromides, the gap in r²SCAN with a U was up to 1.5 eV too narrow.", "r²SCAN+U+rVV10 can choose the wrong magnetic order, or give one to a crystal that really has none."], "caution": "The crystal's structure or ground state is in some doubt; see the notes after the results.", "structure": {"cell": {"a": 5.03, "c": 26.048}, "sites": [["Rb", "2a", 0, 0, 0], ["Rb", "4e", 0, 0, 0.1815], ["Mn", "4e", 0, 0, 0.4015], ["Cl", "2b", 0, 0, 0.5], ["Cl", "4e", 0, 0, 0.3057], ["Cl", "8g", 0, 0.5, 0.0947]], "relaxed_in": "r²SCAN+U+rVV10 (U = 1.7 eV on Mn)", "starting_structure": "a calculated one from the Materials Project"}, "values": {"sites": {"Rb1": {"Vzz_1e21_V_per_m2": 0.56, "asymmetry": 0.0, "isotope": "87Rb", "quadrupole_coupling_size_MHz": 1.82, "highest_NQR_line_MHz": 0.91}, "Rb2": {"Vzz_1e21_V_per_m2": -1.38, "asymmetry": 0.0, "isotope": "87Rb", "quadrupole_coupling_size_MHz": 4.45, "highest_NQR_line_MHz": 2.22}, "Mn": {"Vzz_1e21_V_per_m2": -0.88, "asymmetry": 0.0, "isotope": "55Mn", "quadrupole_coupling_size_MHz": 6.99, "highest_NQR_line_MHz": 2.1}, "Cl1": {"Vzz_1e21_V_per_m2": 9.65, "asymmetry": 0.0, "Vzz_axis": "along c (towards a neighbouring Mn)", "isotope": "35Cl", "quadrupole_coupling_size_MHz": 19.1, "highest_NQR_line_MHz": 9.54}, "Cl2": {"Vzz_1e21_V_per_m2": 5.31, "asymmetry": 0.0, "Vzz_axis": "along c (towards a neighbouring Mn)", "isotope": "35Cl", "quadrupole_coupling_size_MHz": 10.5, "highest_NQR_line_MHz": 5.24}, "Cl3": {"Vzz_1e21_V_per_m2": 9.32, "asymmetry": 0.08, "Vzz_axis": "at right angles to c (towards a neighbouring Mn)", "isotope": "35Cl", "quadrupole_coupling_size_MHz": 18.4, "highest_NQR_line_MHz": 9.21}}}, "ground_state": {"method": "r²SCAN+U+rVV10", "program": "dft", "energy_above_hull_meV_per_atom": 0, "magnetic_order": "antiferromagnetic"}, "notes_on_the_results": {"notes": ["By Löwdin's projections, Cl1's p orbital along the axis of Vzz holds 1.82 electrons, and the two across it 1.95 each on average; Cl2's p orbital along the axis of Vzz holds 1.86 electrons, and the two across it 1.95 each on average; Cl3's p orbital along the axis of Vzz holds 1.82 electrons, and the two across it 1.95 each on average. These counts move charge from anions to cations, so they compare only between sites with like neighbours, and to about 0.03 electron. In our tests an imbalance of under 0.2 electron followed the gradient poorly.", "The remaining notes are on the crystal's structure and ground state.", "Learned potentials relaxed some other structures of this formula and put them higher, and DFT didn't calculate them, so one may still be lower."]}, "run_times": {"this_property": ["r²SCAN+U+rVV10 single point with electric field gradients (24 atoms, 64 k-points, spin-polarised): 29 s on 16 vCPUs (AMD EPYC).", "r²SCAN+U+rVV10 single point (24 atoms, 64 k-points, spin-polarised): 28 s on 16 vCPUs (AMD EPYC).", "Together these used 15 vCPU-minutes."]}}